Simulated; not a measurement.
{"formula": "In2GaI3", "space_group": "Immm", "property": "effective masses", "method": {"name": "r²SCAN+rVV10 without spin–orbit coupling or phonons, as the bare bands' conductivity masses, averaged over each edge's carriers at 300 K", "program": "The DFT code and BoltzTraP2 26.3.1", "known_error": "In our tests against HSE06 with spin–orbit coupling, r²SCAN's mean masses were 8% off for the electrons of 12 semiconductors and 13% off for the holes of nine, which were mostly too light."}, "notes": ["A carrier's mass is the harmonic mean over directions.", "The distance to the next band is the least at one k-point, among the states within 0.1 eV of the edge.", "Spin–orbit coupling on its heavy atoms can change the masses markedly.", "Coordinates of k are in the reciprocal axes of the conventional cell.", "The remaining notes are on the crystal's structure and ground state.", "The gap of a halide in r²SCAN+rVV10 is typically 25 to 35% too narrow, by our tests."], "values": {"electron_mass_mₑ": 0.29, "electron_masses_by_direction_mₑ": {"along c": 0.27, "along a": 0.29, "along b": 0.32}, "electron_density_of_states_mass_mₑ": 0.45, "effective_density_of_conduction_states_at_300_K_per_cm3": 7.6e+18, "conduction_bottom_at": "zone-boundary point k = (0.5, 0.5, 0)", "distance_to_the_next_conduction_band_eV": 0.84, "hole_mass_mₑ": 0.26, "hole_masses_by_direction_mₑ": {"along a": 0.23, "along b": 0.25, "along c": 0.3}, "hole_density_of_states_mass_mₑ": 0.42, "effective_density_of_valence_states_at_300_K_per_cm3": 6.9e+18, "valence_top_at": "zone-boundary point k = (0, 0.5, 0.5)", "distance_to_the_next_valence_band_eV": 0.83}, "structure": {"cell": {"a": 4.725, "b": 6.764, "c": 14.477}, "sites": [["In", "4i", 0, 0, 0.3309], ["Ga", "2a", 0, 0, 0], ["I", "2d", 0.5, 0, 0.5], ["I", "4j", 0.5, 0, 0.1552]], "relaxed_in": "r²SCAN+rVV10", "starting_structure": "a calculated one from the Alexandria database"}, "ground_state": {"method": "r²SCAN+rVV10", "program": "dft", "energy_above_hull_meV_per_atom": 94, "magnetic_order": "none"}, "run_times": {"this_property": ["r²SCAN+rVV10 single point with band energies (6 atoms, 48 k-points, bands at 48 k-points): 13 s on 4 vCPUs (Intel Xeon).", "r²SCAN+rVV10 single point with band energies, 5 runs (6 atoms, 48 k-points): from 8 s (bands at 320 k-points) to 12 s (bands at 255 k-points) on 16 vCPUs (Intel Xeon), summing to 51 s.", "BoltzTraP2, band interpolation and Boltzmann transport (6 atoms, 2 bands, 737 irreducible k-points): 25 s on 4 vCPUs (AMD EPYC).", "Together these used 16 vCPU-minutes."]}}